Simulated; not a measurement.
{"formula": "Eu2(CO3)3", "space_group": "C2", "property": "orbital make-up of the electronic states", "method": {"name": "r²SCAN, with Löwdin's projections of the states", "program": "our DFT code", "known_error": "In our tests on 61 crystals, our DFT code and VASP agreed within 0.05 eV on a centre and 1 point on a share nine times in ten, but another choice of orbitals often changes a share by 10 to 60% of itself, and typically moves a centre by 0.1 eV, or by 0.3 for an early metal's d and 0.7 for a metal's p."}, "notes": ["Our DFT code projects the states on free atoms' orbitals, made orthogonal by Löwdin's method, and our own script averages over energy, so counts and shares are approximate.", "A shell's centre is the mean energy of the middle 80% of its filled states, over all its element's atoms, and its marks are the means around their 10% and 90% points. Its count includes its share of the bonds, so a formally empty shell has one too.", "What a shell has below the lowest energy that is counted, as in the 2s bands of N, O and F, is left out, so its count can be short.", "Energies are from the valence-band top, and states are counted down to −12 eV. A shell may have gaps between its marks, so its centre is a mean and needn't be a level. Weight in a distant band can pull a mark far out, and the centre too.", "The shares of the highest filled and the lowest empty state are means over any states that are degenerate with them. Those within 0.3 eV can differ, since a flatter band nearby can outweigh that state.", "The rest of the states lies in shells that aren't named, such as most elements' outer s, or in no orbital, as between the atoms. Most metals' empty p shells aren't projected on, so their neighbours' counts and shares take in part of that weight.", "The d shell of Eu is wide enough to take in part of the neighbours' states, so its weight in the filled states can be too high.", "These states are calculated without spin–orbit coupling, which would split Eu 4f.", "The remaining notes are on the crystal's structure and ground state.", "r²SCAN puts Eu's filled 4f levels too high, which narrows the gap of a compound of divalent Eu or closes it, and its volume can be 5% too small. It also binds trivalent Eu too weakly, by about 0.6 eV for each Eu atom beyond its usual error, in our test against measurement.", "Beside the open 4f shell of trivalent Ce, Eu or Yb, the gap in r²SCAN usually opens at the 4f levels, and was 4 to 8 times too narrow in our tests on five oxides.", "r²SCAN can choose the wrong magnetic order, or give one to a crystal that really has none."], "caution": "The crystal's structure or ground state is in some doubt; see the notes after the results.", "values": {"filled_shells": {"Eu 5d": {"electrons_per_atom": 1.1, "centre_eV": -3.68, "lower_mark_eV": -7.4, "upper_mark_eV": -1.0}, "Eu 4f": {"electrons_per_atom": 6.2, "centre_eV": -1.07, "lower_mark_eV": -1.7, "upper_mark_eV": -0.4}, "C 2p": {"electrons_per_atom": 1.4, "centre_eV": -5.73, "lower_mark_eV": -6.5, "upper_mark_eV": -5.3}, "O 2p": {"electrons_per_atom": 4.7, "centre_eV": -3.0, "lower_mark_eV": -6.9, "upper_mark_eV": -0.9}}, "shares_within_0.3_eV_of_the_valence_band_top_percent": {"Eu 4f": 48, "O 2p": 47, "Eu 5d": 3, "the rest": 2}, "shares_within_0.3_eV_of_the_conduction_band_bottom_percent": {"Eu 4f": 84, "O 2p": 13, "Eu 5d": 1, "the rest": 1}, "shares_of_the_highest_filled_state_percent": {"O 2p": 58, "Eu 4f": 37, "Eu 5d": 3, "the rest": 1}, "shares_of_the_lowest_empty_state_percent": {"Eu 4f": 94, "O 2p": 4, "the rest": 1}, "other_spins_edge_below_the_valence_band_top_eV": 0.42, "other_spins_edge_above_the_conduction_band_bottom_eV": 4.0, "top_and_bottom_have_opposite_spins": false}, "structure": {"cell": {"a": 13.096, "b": 9.282, "c": 9.263, "beta": 134.79}, "sites": [["Eu", "4c", 0.0273, 0, 0.2516], ["Eu", "4c", 0.0273, 0.4476, 0.3047], ["C", "2a", 0, 0.3088, 0], ["C", "2b", 0, 0.1419, 0.5], ["C", "4c", 0.1658, 0.7244, 0.4057], ["C", "4c", 0.2492, 0.4778, 0.8331], ["O", "2a", 0, 0.4472, 0], ["O", "2b", 0, 0.0027, 0.5], ["O", "4c", 0.0073, 0.2423, 0.1275], ["O", "4c", 0.0135, 0.2079, 0.6334], ["O", "4c", 0.0277, 0.7266, 0.2766], ["O", "4c", 0.129, 0.9714, 0.1095], ["O", "4c", 0.1309, 0.4861, 0.646], ["O", "4c", 0.2308, 0.604, 0.4606], ["O", "4c", 0.2329, 0.8445, 0.4751], ["O", "4c", 0.2466, 0.4764, 0.9693]], "relaxed_in": "r²SCAN", "starting_structure": "a guess, made by putting other elements into another crystal's structure, and relaxing or resizing it with learned potentials"}, "ground_state": {"method": "r²SCAN", "program": "our DFT code", "energy_above_hull_meV_per_atom": 0, "magnetic_order": "ferromagnetic", "kind_of_order_is_decided_in_this_method": false}, "notes_on_the_results": {"notes": ["The remaining notes are on the crystal's structure and ground state.", "The crystal's relaxation began in space group I2_13 with 28 atoms in the primitive cell, and didn't keep that symmetry.", "Its Eu has a moment of about 6 μB, which marks it as trivalent, or nearly so. The real trivalent ion has no moment in its ground state, since its orbital moment, which is left out here, cancels its spin. r²SCAN also puts its one empty majority-spin 4f level at or just above the Fermi level, which closes any real gap or makes it far too narrow.", "The magnetic order is undecided, since an order that lay near or below parallel spins in rougher runs has no final run on this structure."]}, "run_times": {"this_property": ["Our DFT code, r²SCAN single point with density of states (56 atoms, 48 k-points, 320-point k-mesh for the density of states, spin-polarised): 36 min on 16 vCPUs (Intel Xeon)."]}}